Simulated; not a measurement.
{"formula": "AgH3C5O3S", "space_group": "P-1", "property": "orbital make-up of the electronic states", "method": {"name": "r²SCAN, with Löwdin's projections of the states", "program": "our DFT code", "known_error": "In our tests on 61 crystals, our DFT code and VASP agreed within 0.05 eV on a centre and 1 point on a share nine times in ten, but another choice of orbitals often changes a share by 10 to 60% of itself, and typically moves a centre by 0.1 eV, or by 0.3 for an early metal's d and 0.7 for a metal's p."}, "notes": ["Our DFT code projects the states on free atoms' orbitals, made orthogonal by Löwdin's method, and our own script averages over energy, so counts and shares are approximate.", "A shell's centre is the mean energy of the middle 80% of its filled states, over all its element's atoms, and its marks are the means around their 10% and 90% points. Its count includes its share of the bonds, so a formally empty shell has one too.", "Energies are from the valence-band top, and states are counted down to −12 eV. A shell may have gaps between its marks, so its centre is a mean and needn't be a level. Weight in a distant band can pull a mark far out, and the centre too.", "The shares of the highest filled and the lowest empty state are means over any states that are degenerate with them. Those within 0.3 eV can differ, since a flatter band nearby can outweigh that state.", "The rest of the states lies in shells that aren't named, such as most elements' outer s, or in no orbital, as between the atoms. Most metals' empty p shells aren't projected on, so their neighbours' counts and shares take in part of that weight.", "The remaining notes are on the crystal's structure and ground state.", "r²SCAN puts Cu's and Ag's filled d levels too high, so such a compound's gap is typically 0.6 to 1.1 eV too narrow, and can close."], "caution": "Some of these results are doubtful; see the notes after them.", "values": {"filled_shells": {"Ag 4d": {"electrons_per_atom": 9.8, "centre_eV": -1.76, "lower_mark_eV": -3.4, "upper_mark_eV": -0.7}, "H 1s": {"electrons_per_atom": 0.7, "centre_eV": -6.09, "lower_mark_eV": -10.3, "upper_mark_eV": -3.3}, "C 2p": {"electrons_per_atom": 2.9, "centre_eV": -5.1, "lower_mark_eV": -10.0, "upper_mark_eV": -1.3}, "O 2p": {"electrons_per_atom": 4.9, "centre_eV": -3.6, "lower_mark_eV": -7.1, "upper_mark_eV": -1.1}, "S 3p": {"electrons_per_atom": 1.5, "centre_eV": -7.16, "lower_mark_eV": -11.0, "upper_mark_eV": -4.6}}, "shares_within_0.3_eV_of_the_valence_band_top_percent": {"C 2p": 41, "Ag 4d": 37, "O 2p": 19, "the rest": 3}, "shares_within_0.3_eV_of_the_conduction_band_bottom_percent": {"C 2p": 87, "Ag 4d": 4, "O 2p": 3, "S 3p": 1, "the rest": 5}, "shares_of_the_highest_filled_state_percent": {"Ag 4d": 37, "C 2p": 31, "O 2p": 29, "the rest": 3}, "shares_of_the_lowest_empty_state_percent": {"C 2p": 84, "Ag 4d": 4, "O 2p": 3, "S 3p": 1, "the rest": 8}}, "structure": {"cell": {"a": 5.16, "b": 7.613, "c": 7.702, "alpha": 94.37, "beta": 106.73, "gamma": 94}, "sites": [["Ag", "2i", 0.205, 0.2636, 0.4026], ["H", "2i", 0.3083, 0.4316, 0.9767], ["H", "2i", 0.4026, 0.7066, 0.763], ["H", "2i", 0.4575, -0.0069, 0.2986], ["C", "2i", 0.0156, 0.2096, 0.8893], ["C", "2i", 0.0781, 0.9619, 0.0782], ["C", "2i", 0.2453, 0.3016, 1.0053], ["C", "2i", 0.3219, 0.0576, 0.1932], ["C", "2i", 0.4027, 0.2258, 0.1576], ["O", "2i", -0.0045, 0.5224, 0.3002], ["O", "2i", 0.1302, 0.8173, 0.4638], ["O", "2i", 0.432, 0.6797, 0.3145], ["S", "2i", 0.1493, 0.6937, 0.3122]], "relaxed_in": "r²SCAN", "starting_structure": "a measured one from the Crystallography Open Database"}, "ground_state": {"method": "r²SCAN", "program": "our DFT code", "energy_above_hull_meV_per_atom": 251, "magnetic_order": "none"}, "notes_on_the_results": {"notes": ["What a shell has below the lowest energy that is counted, as in the 2s bands of N, O and F, is left out, so its count can be short. That limit may run through a band here, so the marks and centres of H 1s and S 3p may depend on it."]}, "run_times": {"this_property": ["Our DFT code, r²SCAN single point with density of states (26 atoms, 80 k-points, 704-point k-mesh for the density of states): 67 s on 16 vCPUs (AMD EPYC)."]}}